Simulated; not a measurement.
{"material": "amorphous SiO₂/largely crystalline HfO₂ with an oxide layer of 50% Ga and 50% Tc", "family": "dipole layers between amorphous silica and largely crystalline hafnia", "design": {"dopant": "Ga", "codopant": "Tc", "share": 50}, "added_cations_1e14_per_cm2": {"Ga": 3.63, "Tc": 3.63}, "method": "Learned potentials made this structure. NEP89 quenched the two films, and PET-MAD relaxed them, and then, with every mass set to 25 u, melted the middle of the stack at 5000 K, held it at 3200 K for 4.5 ps, cooled it to 1400 K in 9 ps and then to 100 K, and relaxed it. r²SCAN at 500 eV (PAW, Γ point, dipole correction) then relaxed it for up to 12 steps, towards 0.12 eV/Å. Atoms tagged 0 stayed where the potentials put them, and those tagged 2 moved as one body. The undoped stacks' and crystalline oxides' values were calculated beforehand in the DFT code, with the same PAW files. A threshold shift is the vacuum step of a blank, which is the same stack with a layer of HfO₂, less this stack's. In trials with Tc alone, no chain of bonds joined the silica to the hafnia in 8 of 11 cells. The shift of such a cell is that of two separate faces with the oxide between them, and not of a bonded gate stack.", "check_against_measurements": "This method missed its check: for six elements, differences between mean shifts were 0.32 V off, where 0.25 was allowed and predicting no change gives 0.44. That supports a large change's direction, and not its size. The other quantities are unchecked. No measured shift was compared for Ga. No measured shift was compared for Tc.", "limits": "There is no silicon channel, gate metal or fixed charge, and the layer was put at the interface by hand. The potentials have no explicit long-range electrostatics. PET-MAD's energies favour large dipoles more than r²SCAN's do, so it probably exaggerates differences between layers. The slab's free faces can set its gap. The melt's height is fixed by an assumed volume for each oxide, which the added thickness mostly repeats.", "note": "This is one small glass. Its step scatters from glass to glass by 0.6 to 1.2 V, depending on the layer, so only the mean of many is a prediction. A state's shares are as the DFT code divides it among the atoms, and another division would give other shares.", "zero_of_the_shifts": "The blank only adds HfO₂ to HfO₂, which should shift nothing, yet its vacuum step lies 0.26 ± 0.05 V from that of the stack with no layer, for an unknown cause. So the zero of these shifts is unsure by about that much, and those from the blank were mostly more negative than the measured ones. This layer's mean shift is negative from the blank and positive from the stack with no layer, so the calculation doesn't show which way it moves a threshold.", "threshold_shift_of_all_cells_V": {"mean": -0.066, "standard_error": 0.079, "cells": 108, "mean_from_the_stack_with_no_layer": 0.228}, "r2SCAN": {"vacuum_step_hafnia_less_silica_eV": -2.071, "slab_gap_eV": 0.558, "highest_filled_state_shares": {"Si": 0.03, "O": 0.95, "Hf": 0.0, "Tc": 0.0, "Ga": 0.02}, "lowest_empty_state_shares": {"Si": 0.0, "O": 0.47, "Hf": 0.02, "Tc": 0.5, "Ga": 0.01}, "threshold_shift_V": 0.83, "largest_force_left_eV_per_angstrom": 0.088, "dopants": {"Ga": {"effective_coordination_number": 4.17, "oxygen_bond_angstrom": 1.868, "share_of_its_oxygens_on_Si": 0.44, "share_of_its_oxygens_on_Hf": 0.5}, "Tc": {"effective_coordination_number": 4.11, "oxygen_bond_angstrom": 1.738, "share_of_its_oxygens_on_Si": 0.12, "share_of_its_oxygens_on_Hf": 0.41}}, "Si_O_Si_bridges": 43, "oxygens_on_one_Si": 10, "O_O_bonds": 0}, "structure_from_the_learned_potentials": {"cell_angstrom": [10.5, 10.5, 30.0], "elements": "Si Si O O O O Si Si O Si Si Si O O Si O O O O O Si Si Si O Si Si O O Si Si O Si O O O O O Si Si O O O O O O O O O O O Si O Si O O O Si O O O Si O O O O O O O O Si Si O O O O O Hf Hf Hf O O O Hf O O O O O Hf O Hf O Hf O O O O Hf O O Hf O Hf Hf Hf O O Hf Hf O Hf O O O O O Hf O O O O O Hf Hf Hf O Hf O Hf O O O O O O Hf O O O O O Hf O Hf Tc Ga O Tc Ga O O O O O O Ga O O O O O O O Tc O O O O O Ga Tc O", "tags": "1110111010001000001010101001111100010000111001100100101001011110011001011121111112121222212121211222122211121122221211122121211222111122222211211111111111111111111111111111", "positions_angstrom": [[5.969, 9.58, 16.248], [8.121, 1.054, 9.015], [1.994, 5.764, 9.435], [2.651, 1.291, 7.042], [3.032, 7.963, 19.396], [6.622, 7.444, 13.946], [4.216, 7.831, 11.852], [8.625, 1.405, 5.933], [5.348, 6.742, 11.29], [2.862, 2.906, 6.973], [1.826, 6.92, 8.326], [10.411, 3.842, 5.883], [3.372, 6.574, 12.568], [6.499, 3.457, 7.206], [7.624, 4.631, 7.25], [4.256, 3.054, 6.052], [7.015, 5.874, 6.427], [8.949, 10.359, 5.51], [4.821, 8.954, 12.852], [7.37, 8.236, 5.385], [8.497, 8.461, 11.458], [3.783, 0.12, 7.08], [2.644, 4.319, 9.771], [3.461, 9.398, 6.049], [6.337, 8.959, 13.429], [7.291, 8.768, 8.591], [8.755, 1.414, 7.576], [8.65, 7.072, 12.325], [8.096, 6.764, 13.811], [7.979, 3.855, 10.083], [8.716, 0.993, 15.394], [4.472, 5.495, 11.94], [2.096, 7.242, 5.18], [6.136, 8.044, 7.701], [7.091, 1.838, 5.447], [0.588, 4.008, 12.854], [9.135, 4.276, 6.796], [0.604, 6.722, 5.667], [6.324, 7.329, 6.237], [3.176, 3.6, 8.432], [7.283, 9.268, 17.245], [9.969, 9.066, 11.485], [7.424, 2.413, 9.601], [7.843, 4.937, 8.814], [9.776, 2.42, 5.301], [7.764, 8.139, 10.02], [1.563, 8.381, 8.956], [1.421, 3.504, 6.466], [3.222, 7.095, 7.503], [9.519, 3.789, 10.614], [3.409, 7.758, 6.024], [8.639, 8.682, 7.632], [6.828, 4.201, 13.05], [4.869, 7.239, 5.516], [3.448, 8.584, 10.703], [10.0, 7.893, 5.402], [8.78, 8.806, 5.983], [1.308, 1.888, 14.919], [7.026, 10.352, 8.839], [7.151, 4.151, 11.468], [0.264, 3.147, 11.408], [5.267, 4.648, 13.081], [1.549, 3.378, 10.468], [5.224, 0.85, 6.856], [3.758, 9.966, 8.541], [9.373, 3.569, 15.542], [3.872, 4.509, 10.818], [0.204, 5.249, 5.046], [0.657, 6.54, 7.284], [2.627, 9.446, 9.611], [5.748, 2.313, 6.334], [9.328, 0.665, 9.913], [8.367, 7.792, 19.329], [6.232, 2.492, 21.25], [7.889, 2.46, 24.948], [8.906, 2.468, 21.023], [7.46, 5.906, 19.544], [4.87, 4.256, 20.806], [4.655, 7.751, 20.772], [7.829, 5.168, 13.858], [3.606, 0.936, 18.985], [2.639, 5.965, 24.942], [7.53, 9.672, 19.472], [10.33, 2.463, 24.891], [0.894, 2.412, 21.296], [7.891, 5.959, 24.943], [2.632, 9.464, 24.946], [10.284, 7.716, 22.934], [9.035, 7.712, 24.521], [8.867, 5.949, 21.055], [6.448, 9.46, 23.421], [3.676, 2.523, 21.01], [9.036, 0.709, 24.523], [8.763, 0.785, 19.163], [7.562, 4.207, 23.131], [1.162, 0.564, 19.475], [8.876, 9.564, 21.029], [3.782, 0.711, 24.521], [5.034, 0.71, 22.936], [7.564, 0.708, 23.135], [2.15, 2.442, 19.651], [5.035, 7.709, 22.934], [3.782, 7.713, 24.518], [3.785, 4.212, 24.522], [10.069, 0.715, 20.804], [6.179, 9.39, 21.077], [3.093, 2.73, 13.097], [1.199, 5.965, 23.415], [3.323, 1.064, 17.04], [3.617, 5.908, 20.794], [6.449, 5.959, 23.42], [7.563, 7.711, 23.133], [5.034, 4.21, 22.938], [10.286, 0.711, 22.935], [0.867, 9.345, 21.304], [10.331, 5.964, 24.888], [1.93, 6.151, 19.551], [5.709, 7.3, 19.119], [6.168, 5.965, 21.27], [2.312, 7.715, 23.127], [2.314, 0.714, 23.129], [3.686, 9.661, 21.058], [6.448, 2.457, 23.421], [7.523, 2.525, 19.516], [1.196, 9.465, 23.416], [7.401, 6.328, 17.358], [4.869, 0.8, 20.757], [10.327, 9.465, 24.89], [1.199, 2.463, 23.418], [2.637, 2.464, 24.947], [6.214, 4.209, 19.322], [1.616, 7.45, 15.568], [4.081, 2.853, 16.241], [1.072, 4.224, 19.534], [5.073, 9.46, 24.888], [9.036, 4.208, 24.518], [5.079, 2.46, 24.895], [5.081, 5.964, 24.894], [7.884, 9.46, 24.954], [2.313, 4.213, 23.131], [8.714, 4.24, 19.213], [10.028, 4.226, 20.831], [10.285, 4.209, 22.932], [9.895, 7.73, 20.829], [1.782, 3.226, 13.998], [0.154, 0.155, 10.985], [10.034, 8.716, 17.007], [0.874, 8.91, 15.869], [8.413, 7.754, 16.752], [7.02, 2.845, 14.025], [6.468, 9.907, 14.734], [2.351, 4.389, 15.137], [2.056, 2.623, 17.575], [6.253, 0.823, 19.301], [1.819, 0.134, 10.278], [2.164, 9.519, 19.98], [0.896, 6.028, 21.32], [7.418, 9.388, 12.313], [0.376, 9.559, 14.42], [2.088, 10.013, 16.596], [4.659, 5.368, 16.847], [0.525, 7.476, 19.236], [3.677, 3.986, 18.927], [3.307, 4.224, 17.153], [7.345, 2.619, 17.1], [2.04, 5.407, 17.435], [8.968, 7.296, 15.062], [5.108, 0.349, 16.686], [5.073, 8.236, 16.303], [5.607, 6.866, 17.311], [8.071, 2.524, 15.533], [0.191, 1.684, 12.037]]}, "structure_after_r2SCAN": {"cell_angstrom": [10.5, 10.5, 30.0], "elements": "Si Si O O O O Si Si O Si Si Si O O Si O O O O O Si Si Si O Si Si O O Si Si O Si O O O O O Si Si O O O O O O O O O O O Si O Si O O O Si O O O Si O O O O O O O O Si Si O O O O O Hf Hf Hf O O O Hf O O O O O Hf O Hf O Hf O O O O Hf O O Hf O Hf Hf Hf O O Hf Hf O Hf O O O O O Hf O O O O O Hf Hf Hf O Hf O Hf O O O O O O Hf O O O O O Hf O Hf Tc Ga O Tc Ga O O O O O O Ga O O O O O O O Tc O O O O O Ga Tc O", "tags": "1110111010001000001010101001111100010000111001100100101001011110011001011121111112121222212121211222122211121122221211122121211222111122222211211111111111111111111111111111", "positions_angstrom": [[5.47, 9.8, 15.913], [8.096, 1.078, 9.012], [1.981, 5.782, 9.449], [2.651, 1.291, 7.042], [2.44, 8.097, 18.991], [6.501, 7.592, 13.931], [4.141, 7.785, 11.748], [8.625, 1.405, 5.933], [5.285, 6.69, 11.233], [2.862, 2.906, 6.973], [1.826, 6.92, 8.326], [10.411, 3.842, 5.883], [3.314, 6.565, 12.531], [6.499, 3.457, 7.206], [7.624, 4.631, 7.25], [4.256, 3.054, 6.052], [7.015, 5.874, 6.427], [8.949, 10.359, 5.51], [4.737, 8.981, 12.642], [7.37, 8.236, 5.385], [8.451, 8.466, 11.44], [3.783, 0.12, 7.08], [2.592, 4.314, 9.738], [3.461, 9.398, 6.049], [6.216, 9.06, 13.277], [7.291, 8.768, 8.591], [8.755, 1.414, 7.576], [8.574, 7.136, 12.397], [7.95, 6.845, 13.856], [7.878, 3.841, 10.036], [8.488, 0.938, 15.283], [4.391, 5.473, 11.906], [2.096, 7.242, 5.18], [6.136, 8.044, 7.701], [7.091, 1.838, 5.447], [0.392, 4.022, 12.694], [9.135, 4.276, 6.796], [0.604, 6.722, 5.667], [6.324, 7.329, 6.237], [3.176, 3.6, 8.432], [6.686, 9.43, 16.99], [9.925, 9.056, 11.413], [7.306, 2.404, 9.573], [7.843, 4.937, 8.814], [9.776, 2.42, 5.301], [7.728, 8.107, 10.014], [1.504, 8.411, 8.87], [1.421, 3.504, 6.466], [3.222, 7.095, 7.503], [9.408, 3.691, 10.536], [3.409, 7.758, 6.024], [8.639, 8.682, 7.632], [6.75, 4.271, 12.972], [4.869, 7.239, 5.516], [3.349, 8.452, 10.576], [10.0, 7.893, 5.402], [8.78, 8.806, 5.983], [1.364, 1.742, 14.783], [7.026, 10.352, 8.839], [7.089, 4.25, 11.406], [0.178, 3.106, 11.272], [5.176, 4.634, 13.055], [1.446, 3.364, 10.338], [5.224, 0.85, 6.856], [3.758, 9.966, 8.541], [9.315, 3.466, 15.401], [3.781, 4.458, 10.827], [0.204, 5.249, 5.046], [0.657, 6.54, 7.284], [2.587, 9.432, 9.55], [5.748, 2.313, 6.334], [9.301, 0.827, 9.992], [7.875, 7.943, 18.788], [5.61, 2.664, 20.85], [7.264, 2.619, 24.542], [8.302, 2.62, 20.64], [6.835, 6.033, 19.137], [4.271, 4.423, 20.434], [4.039, 7.927, 20.378], [7.653, 5.246, 13.881], [3.032, 1.166, 18.568], [2.014, 6.124, 24.535], [6.903, 9.825, 19.12], [9.706, 2.622, 24.484], [0.278, 2.564, 20.885], [7.266, 6.118, 24.537], [2.008, 9.623, 24.539], [9.66, 7.875, 22.528], [8.411, 7.871, 24.114], [8.252, 6.137, 20.626], [5.824, 9.619, 23.014], [3.051, 2.696, 20.624], [8.412, 0.868, 24.116], [8.159, 0.925, 18.802], [6.937, 4.366, 22.725], [0.57, 0.734, 19.072], [8.279, 9.667, 20.623], [3.158, 0.87, 24.114], [4.41, 0.869, 22.53], [6.939, 0.867, 22.728], [1.546, 2.594, 19.262], [4.411, 7.868, 22.528], [3.158, 7.872, 24.111], [3.16, 4.371, 24.116], [9.466, 0.853, 20.403], [5.564, 9.548, 20.713], [2.948, 2.797, 12.861], [0.574, 6.124, 23.008], [2.78, 1.235, 16.601], [3.018, 6.082, 20.425], [5.824, 6.118, 23.013], [6.938, 7.87, 22.726], [4.41, 4.37, 22.531], [9.662, 0.87, 22.529], [0.276, 9.491, 20.874], [9.707, 6.123, 24.482], [1.362, 6.262, 19.146], [5.15, 7.542, 18.739], [5.56, 6.122, 20.856], [1.688, 7.874, 22.72], [1.689, 0.874, 22.723], [3.066, 9.836, 20.614], [5.823, 2.616, 23.014], [6.931, 2.666, 19.141], [0.572, 9.624, 23.009], [6.782, 6.465, 17.003], [4.244, 0.975, 20.355], [9.702, 9.624, 24.484], [0.575, 2.622, 23.011], [2.013, 2.623, 24.54], [5.592, 4.357, 18.913], [1.05, 7.534, 15.502], [3.687, 3.079, 16.013], [0.451, 4.358, 19.126], [4.449, 9.619, 24.482], [8.411, 4.368, 24.112], [4.455, 2.619, 24.488], [4.457, 6.123, 24.488], [7.26, 9.62, 24.547], [1.689, 4.372, 22.725], [8.101, 4.391, 18.834], [9.415, 4.387, 20.429], [9.661, 4.368, 22.526], [9.341, 7.867, 20.404], [1.576, 3.103, 13.735], [0.142, 0.133, 10.954], [9.498, 9.148, 16.809], [0.361, 9.038, 15.694], [7.987, 7.918, 16.774], [7.007, 2.83, 13.791], [6.166, 10.128, 14.486], [1.945, 4.384, 14.832], [1.555, 2.842, 17.167], [5.655, 0.97, 18.926], [1.809, 0.11, 10.277], [1.556, 9.658, 19.523], [0.292, 6.18, 20.901], [7.375, 9.443, 12.233], [0.022, 9.683, 14.193], [1.63, 10.052, 16.45], [4.027, 5.627, 16.573], [-0.037, 7.582, 18.801], [3.044, 4.251, 18.601], [2.776, 4.411, 16.819], [7.042, 2.716, 16.798], [1.404, 5.492, 17.028], [8.76, 7.369, 15.157], [4.586, 0.58, 16.271], [4.519, 8.488, 15.883], [5.07, 7.147, 16.907], [7.947, 2.507, 15.343], [0.304, 1.695, 12.059]]}, "run_times": ["melt and quench of 2 cells with the learned potential PET-MAD, 64 runs (172 atoms): 3,094 to 6,171 s each on 4 vCPUs (AMD EPYC, Intel Xeon).", "r²SCAN relaxation, 128 runs (172 atoms): 133 to 1,219 s each on 16 vCPUs (AMD EPYC, Intel Xeon).", "HSE06 single point, 4 runs (172 atoms): 680 to 1,584 s each on 16 vCPUs (AMD EPYC, Intel Xeon)."]}